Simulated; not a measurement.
{"formula": "GeB2O5", "space_group": "P1", "property": "relaxed structure and formation energy", "method": {"name": "r²SCAN+rVV10", "program": "dft", "known_error": "On layered crystals in our tests, it missed measured formation enthalpies by 0.08 eV per atom and volumes by 1.9% on average. Its competing phases and elements may have used any of our builds. Put on one zero, their energies agreed within 0.13 meV per atom in nine of ten, but about one magnetic run in fifty ended in another state."}, "notes": ["The hull is built from a list of measured and predicted phases of these elements, in the same method. Most of those were relaxed by a learned potential and then loosely by DFT, which in a few left the potential's cell as it was.", "A label such as B1 counts that element's sites, in the structure's order.", "Our list of phases has no other structure of this formula, so none was compared.", "The gap in r²SCAN+rVV10 is typically 20 to 30% too narrow, by our tests."], "caution": "Some of these results are doubtful; see the notes after them.", "values": {"formation_energy_eV_per_atom": -2.202, "energy_above_hull_meV_per_atom": 125, "cohesive_energy_eV_per_atom": 6.07, "band_gap_eV": 5.42, "gap_is_direct": false, "least_direct_gap_eV": 5.49, "density_g_per_cm3": 2.87, "volume_Å3_per_atom": 12.61, "magnetic_order": "none", "dimensions_of_bonding": 2, "is_polar": true, "nearest_neighbours_Å": {"B–O": 1.37, "Ge–O": 1.74}, "neighbours": {"Ge": "4 O (1 at 1.74, 2 at 1.75 and 1 at 1.77 Å) [GeO₄ tetrahedron, angles 105 to 117°]", "B1 and B2": "3 O at 1.37 to 1.38 Å", "O1, O3, O4 and O5": "1 B at 1.37 to 1.38 Å and 1 Ge at 1.74 to 1.77 Å (B–O–Ge 116 to 120°)", "O2": "2 B at 1.37 and 1.38 Å (128° apart)"}, "lowest_mixture_of_other_formulas": [{"formula": "B2O3", "space_group": "Cmc2_1", "share_of_atoms": 0.625, "formation_energy_eV_per_atom": -2.582, "structure_is_from": "the Materials Project"}, {"formula": "GeO2", "space_group": "P4_2/mnm", "share_of_atoms": 0.375, "formation_energy_eV_per_atom": -1.903, "structure_is_from": "the Materials Project"}], "energy_above_that_mixture_meV_per_atom": 125}, "structure": {"cell": {"a": 4.942, "b": 5.247, "c": 4.454, "alpha": 87.16, "beta": 71.11, "gamma": 67.9}, "sites": [["Ge", "1a", 0, 0, 0], ["B", "1a", 0.6143, 0.8523, 0.811], ["B", "1a", 0.9038, 0.5314, 0.1252], ["O", "1a", 0.3656, 0.9027, 0.7079], ["O", "1a", 0.7433, 0.5968, 0.913], ["O", "1a", 0.7078, 0.063, 0.834], ["O", "1a", 0.9724, 0.2734, 0.2312], ["O", "1a", 0.9944, 0.717, 0.233]], "relaxed_in": "r²SCAN+rVV10", "before_relaxation": {"source": "a calculated one from the Alexandria database", "space_group": "P1", "cell": {"a": 5.189, "b": 5.24, "c": 5.368, "alpha": 89.18, "beta": 67.07, "gamma": 70.3}, "sites": [["Ge", "1a", 0, 0, 0], ["B", "1a", 0.6084, 0.868, 0.8571], ["B", "1a", 0.8387, 0.5583, 0.1311], ["O", "1a", 0.3751, 0.9412, 0.7749], ["O", "1a", 0.6592, 0.6379, 0.9878], ["O", "1a", 0.7828, 0.0273, 0.8081], ["O", "1a", 0.8946, 0.3025, 0.2133], ["O", "1a", 0.9636, 0.7283, 0.1964]]}}, "notes_on_the_results": {"notes": ["DFT reaches this structure both by itself and after a learned potential has taken the relaxation's first steps. No distortion of lower symmetry was looked for, except any that an order of spins or orbitals brings, so the crystal may be unstable against one.", "The crystal's relaxation moved far from the starting structure.", "Through its 4 O, Ge shares corners with 4 B. Through its 3 O, each B shares corners with 2 Ge and 1 B (B–O–B 128°).", "The strongest bonds, judged by their lengths, form layers, and the shortest contact between those is B–O at 2.59 Å.", "The formation energy is relative to diamond Ge, α-rhombohedral B and O₂ molecules.", "No moments survive from a start with parallel spins.", "The band gap is indirect, from the zone-boundary point k = (0, 0, 0.5) to Γ. The least direct gap lies at Γ. Here k is in the reciprocal axes of the conventional cell."]}, "run_times": {"relaxation_and_ground_state": ["The learned potential PET-MAD, first guess at the structure, which DFT may not use (8 atoms): 17 s on 4 vCPUs (Intel Xeon).", "r²SCAN+rVV10 single point, 2 runs (8 atoms, 80 k-points, spin-polarised): 12 s each on 4 vCPUs (AMD EPYC).", "r²SCAN+rVV10 relaxation, 2 runs (8 atoms): 12 s (80 k-points, 10 steps) and 12 s (392 k-points, 2 steps) on 16 vCPUs (AMD EPYC).", "r²SCAN+rVV10 relaxation, 2 runs (8 atoms): 9 s (60 k-points, 2 steps) and 19 s (48 k-points, 9 steps) on 4 vCPUs (AMD EPYC).", "r²SCAN+rVV10 single point with band energies (8 atoms, 100 k-points, bands at 315 k-points): 8 s on 16 vCPUs (AMD EPYC).", "r²SCAN+rVV10 single point with band energies (8 atoms, 100 k-points, bands at 29 k-points): 10 s on 4 vCPUs (AMD EPYC).", "Together these used 14 vCPU-minutes."]}}